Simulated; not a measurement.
{"fragment": "Al(CH3CH(CH2)CH3)Cl2", "formula": "AlC4H9Cl2", "abbreviations": {"CH3CH(CH2)CH3": "isobutyl, C4H9"}, "face": "NiAl(110)", "about": "Part of a network of reactions for the thermal atomic layer deposition of NiAl on itself. The slab was cut from the crystal at rev-vdW-DF2's lattice (a = 2.881 Å), and is 6.2 Å thick, with its lowest 50% of atoms held and Al and Ni outermost. In rev-vdW-DF2 it had the lowest surface energy of 8 endings of 5 low-index faces that aren't polar, each in its smallest cell, at chemical potentials midway between those of the film's equilibria with its two neighbouring solids. In rev-vdW-DF2's tests of this slab with Cl, CO and an adatom, a finer k-mesh than the energies' moved an energy of adsorption by up to 0.02 eV (1.2%), a wider cell (where the site was the same) by 0.01 eV (1.1%), and more held layers by 0.04 eV (2.9%), where the percentages are of those energies' mean size.", "method": "Plane-wave PAW DFT. rev-vdW-DF2 made the structures and vibrations, from starts that learned potentials proposed, and r²SCAN+rVV10, optB88-vdW and RPBE are single points on those structures. optB88-vdW is close kin to rev-vdW-DF2, so their agreement shows little, and RPBE has no dispersion, so it binds large fragments too weakly. A star marks what is adsorbed. Each fragment is alone in its cell on a clean face, where a film that grows is crowded and rough. Energies are electronic, with no zero-point energy unless they say so. The slab is Al32Ni32, with its lowest 32 atoms held, in a cell of 0.94 nm² by 25 Å, with a dipole correction. Its k-mesh is 2×2 shifted for structures and 3×3 for energies, which are extrapolated from a Gaussian smearing of 0.2 eV. Each energy had a search for lower electronic states. rev-vdW-DF2's also tested for a magnet, and the other methods have spin only where it found one. Free molecules and solids were relaxed in rev-vdW-DF2 too, in cells and meshes of their own, and each method has one cutoff for them and the slab. Atoms count as bonded within 1.22 times the sum of their covalent radii plus 0.1 Å, and hollows of different stacking aren't told apart. Wavenumbers are with the slab held still, so by the reduced mass the stretch of a bond to one of its atoms is too low, by up to about half where that atom is much the lighter.", "search": "The learned potential PET-MAD relaxed 112 starts, which were made by docking it at random sites. It then tried 96 changes to the lowest. Another learned potential relaxed 144 more starts. DFT relaxed 5 of the proposed structures.", "known_errors": ["Against 9 binding energies of H, O and small molecules on Ru, Rh and Ir, derived from measurements, the mean absolute error was 0.33 eV (29% of the mean size) in rev-vdW-DF2, 0.49 (43%) in r²SCAN+rVV10, 0.33 (29%) in optB88-vdW and 0.29 (25%) in RPBE. In rev-vdW-DF2, all of them were too strong. RPBE's error is mostly that of NH₃ and two alkanes, which it binds too weakly or not at all. In rev-vdW-DF2, 7 differences between them of over 0.2 eV (0.61 on average) were 25% off, and 100% had the right sign. So rev-vdW-DF2 missed our pass mark (0.2 eV and 25%, with differences under 50% off and 85% right in sign). Trends between faces are barely tested. No measured case had a halogen, a precursor or a large ligand, or was on Mo or a compound.", "In all 26 whole reactions that were checked against tabulated enthalpies (of metal halides, carbonyls and RuO₄), all four methods put the way from the gaseous precursor to the film too far uphill, by a mean 1.6 to 1.9 eV a molecule (47% to 57% of the mean size). Their spread doesn't show this error, and how it's shared among the steps is unknown.", "A random 75 early fragments were searched again, about three times as hard and from another seed. In rev-vdW-DF2 that found a state over 0.1 eV lower (3% of a mean formation energy) in 6 of them, by at most 0.8 eV. The larger ones among them had had about 50 to 65 starts on PET-MAD, where later ones have 112."], "first_starts_that_became_something_else_on_PET-MAD": {"Al(CH3CH(CH2)CH3)Cl* + Cl*": 6}, "adsorption_energy_eV": {"reaction": "Al(CH3CH(CH2)CH3)Cl2(g) → Al(CH3CH(CH2)CH3)Cl2*", "rev-vdW-DF2": -1.78, "r²SCAN+rVV10": -1.92, "optB88-vdW": -1.86, "RPBE": -0.43, "range": "1.49 eV, 99% of their mean size (0.14 eV without RPBE)", "signs": "agree"}, "formation_energy_eV": {"reaction": "Al(solid) + 4 CH4(g) + 2 HCl(g) → Al(CH3CH(CH2)CH3)Cl2* + 4.5 H2(g)", "rev-vdW-DF2": -1.39, "r²SCAN+rVV10": -1.28, "optB88-vdW": -1.73, "RPBE": 0.63, "range": "2.36 eV, 188% of their mean size (0.45 eV without RPBE)", "signs": "differ, but only by RPBE's"}, "desorption": {"about": "Whole, by detailed balance with an ideal gas, assuming that every collision sticks with no barrier, on 15 sites a nm². It may react sooner. The adsorbate's atoms vibrate harmonically on a rigid slab, with imaginary modes and those under 50 cm⁻¹ raised to that, which understates the entropy of what is loosely bound.", "°C": [200, 300, 400], "rev-vdW-DF2_zero_point_change_on_adsorbing_eV": -0.02, "free_energy_of_adsorption_at_10_Pa_eV": {"rev-vdW-DF2": [-0.39, -0.11, 0.17], "r²SCAN+rVV10": [-0.53, -0.25, 0.03], "optB88-vdW": [-0.48, -0.19, 0.09]}, "log10_rate_constant_per_s": {"rev-vdW-DF2": [-0.4, 2.8, 5.0], "r²SCAN+rVV10": [-1.9, 1.6, 4.0], "optB88-vdW": [-1.3, 2.1, 4.4], "range": [1.5, 1.2, 1.0]}, "unbound_at_this_structure_or_too_weakly_bound_for_a_rate_in": ["RPBE"]}, "in_rev-vdW-DF2": {"bonded": "Al to 2 Al and 1 Ni; Cl to 1 Al (×2)", "bonds_to_the_slab_Å": {"Al1–Ni(s)": [2.37], "Al1–Al(s)": [3.09, 3.15], "Cl15–Al(s)": [2.46], "Cl16–Al(s)": [2.49]}, "own_bonds_Å": {"Al1–C2": 1.98, "C2–C5": 1.53, "C5–C7": 1.53, "C5–C11": 1.53, "Al1–Cl15": 2.31, "Al1–Cl16": 2.3}, "bader_charge_e": -0.29, "bader_charges_e": {"Al1": 2.13, "C2": -0.66, "C5": 0.07, "C7": 0.01, "C11": 0.02, "Cl15": -0.85, "Cl16": -0.85}, "work_function_eV": {"clean": 4.89, "with_it": 4.85}, "d_band_centre_of_the_bonded_atoms_when_clean_eV": -1.53, "largest_move_of_a_slab_atom_Å": 0.18, "wavenumbers_cm-1": "34 47 58 66 79 92 114 127 140 149 192 206 237 265 314 338 346 381 424 622 644 801 888 931 938 991 1046 1135 1155 1177 1274 1284 1345 1362 1381 1417 1432 1441 1446 2589 2888 2908 2918 2933 2965 2982 2986 2989", "poses_and_their_eV_above_it_on_the_structures_mesh": [["Al to 2 Al and 1 Ni; Cl to 1 Al (×2)", 0.0], ["Al to 2 Al and 1 Ni; Cl to 1 Al (×2)", 0.05]], "structure_Å": "Al1 0.00 0.00 2.16; C2 -1.10 -1.05 3.43; H3 -2.09 -0.55 3.40; H4 -0.71 -0.89 4.45; C5 -1.27 -2.54 3.15; H6 -1.47 -2.66 2.04; C7 0.00 -3.33 3.46; H8 0.88 -2.94 2.91; H9 -0.10 -4.39 3.20; H10 0.24 -3.26 4.53; C11 -2.48 -3.15 3.85; H12 -2.37 -3.09 4.94; H13 -2.61 -4.21 3.58; H14 -3.41 -2.61 3.58; Cl15 -0.60 2.19 2.60; Cl16 2.24 -0.06 2.66; Al(s) 2.44 -0.20 0.18; Al(s) -0.89 2.16 0.15; Ni(s) -0.06 -0.20 -0.19"}, "run_times": ["a search for a fragment's poses with the learned potential PET-MAD (80 atoms): 1,308 s on 16 vCPUs (Intel Xeon).", "relaxations with a learned potential, and not DFT (80 atoms): 19 s on one shared H100.", "rev-vdW-DF2 relaxation of a slab, 6 runs (64 to 80 atoms): 23 to 347 s each on 16 vCPUs (AMD EPYC, Intel Xeon).", "rev-vdW-DF2 single point on a slab, with a search for lower electronic states, 3 runs (64 to 80 atoms): 12 to 310 s each on 16 vCPUs (AMD EPYC, Intel Xeon).", "r²SCAN+rVV10 single point on a slab, with a search for lower electronic states, 2 runs (64 to 80 atoms): 68 to 188 s each on 16 vCPUs (AMD EPYC, Intel Xeon).", "optB88-vdW single point on a slab, with a search for lower electronic states, 2 runs (64 to 80 atoms): 25 to 109 s each on 16 vCPUs (AMD EPYC, Intel Xeon).", "RPBE single point on a slab, with a search for lower electronic states, 2 runs (64 to 80 atoms): 17 to 21 s each on 16 vCPUs (AMD EPYC).", "rev-vdW-DF2 force constants of an adsorbate by finite differences in the DFT code, 3 runs (80 atoms): 281 to 757 s each on 16 vCPUs (AMD EPYC, Intel Xeon)."]}